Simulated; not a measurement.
{"fragment": "HfCl4", "formula": "HfCl4", "face": "HfSi(210)", "about": "Part of a network of reactions for the thermal atomic layer deposition of HfSi on itself. The slab was cut from the crystal at rev-vdW-DF2's lattice (a = 6.878, b = 3.778, c = 5.234 Å), and is 6.0 Å thick, with its lowest 42% of atoms held and Si outermost. In rev-vdW-DF2 it had the lowest surface energy of 39 endings of 9 low-index faces that aren't polar, each in its smallest cell, at chemical potentials midway between those of the film's equilibria with its two neighbouring solids. In rev-vdW-DF2's tests of this slab with Cl, CO and an adatom, a finer k-mesh than the energies' moved an energy of adsorption by up to 0.004 eV (0.2%), a wider cell (where the site was the same) by 0.009 eV (0.5%), and more held layers by 0.07 eV (4.1%), where the percentages are of those energies' mean size.", "method": "Plane-wave PAW DFT. rev-vdW-DF2 made the structures and vibrations, from starts that learned potentials proposed, and r²SCAN+rVV10, optB88-vdW and RPBE are single points on those structures. optB88-vdW is close kin to rev-vdW-DF2, so their agreement shows little, and RPBE has no dispersion, so it binds large fragments too weakly. A star marks what is adsorbed. Each fragment is alone in its cell on a clean face, where a film that grows is crowded and rough. Energies are electronic, with no zero-point energy unless they say so. The slab is Hf24Si24, with its lowest 20 atoms held, in a cell of 1.07 nm² by 22.5 Å, with a dipole correction. Its k-mesh is 2×2 shifted for structures and 3×3 for energies, which are extrapolated from a Gaussian smearing of 0.2 eV. Each energy had a search for lower electronic states. rev-vdW-DF2's also tested for a magnet, and the other methods have spin only where it found one. Free molecules and solids were relaxed in rev-vdW-DF2 too, in cells and meshes of their own, and each method has one cutoff for them and the slab. Atoms count as bonded within 1.22 times the sum of their covalent radii plus 0.1 Å, and hollows of different stacking aren't told apart. Wavenumbers are with the slab held still, so by the reduced mass the stretch of a bond to one of its atoms is too low, by up to about half where that atom is much the lighter.", "search": "The learned potential PET-MAD relaxed 112 starts, which were made by bringing the free molecule down onto the face, and as that could put its centre on the slab, 72 more that were docked. It then tried 96 changes to the lowest. Another learned potential relaxed 144 more starts. DFT relaxed 4 of the proposed structures.", "known_errors": ["Against 9 binding energies of H, O and small molecules on Ru, Rh and Ir, derived from measurements, the mean absolute error was 0.33 eV (29% of the mean size) in rev-vdW-DF2, 0.49 (43%) in r²SCAN+rVV10, 0.33 (29%) in optB88-vdW and 0.29 (25%) in RPBE. In rev-vdW-DF2, all of them were too strong. RPBE's error is mostly that of NH₃ and two alkanes, which it binds too weakly or not at all. In rev-vdW-DF2, 7 differences between them of over 0.2 eV (0.61 on average) were 25% off, and 100% had the right sign. So rev-vdW-DF2 missed our pass mark (0.2 eV and 25%, with differences under 50% off and 85% right in sign). Trends between faces are barely tested. No measured case had a halogen, a precursor or a large ligand, or was on Mo or a compound.", "In all 26 whole reactions that were checked against tabulated enthalpies (of metal halides, carbonyls and RuO₄), all four methods put the way from the gaseous precursor to the film too far uphill, by a mean 1.6 to 1.9 eV a molecule (47% to 57% of the mean size). Their spread doesn't show this error, and how it's shared among the steps is unknown.", "A random 75 early fragments were searched again, about three times as hard and from another seed. In rev-vdW-DF2 that found a state over 0.1 eV lower (3% of a mean formation energy) in 6 of them, by at most 0.8 eV. The larger ones among them had had about 50 to 65 starts on PET-MAD, where later ones have 112."], "first_starts_that_became_something_else_on_PET-MAD": {"HfCl3* + Cl*": 4}, "adsorption_energy_eV": {"reaction": "HfCl4(g) → HfCl4*", "rev-vdW-DF2": -2.69, "r²SCAN+rVV10": -2.87, "optB88-vdW": -2.71, "RPBE": -1.09, "range": "1.78 eV, 76% of their mean size (0.18 eV without RPBE)", "signs": "agree"}, "formation_energy_eV": {"reaction": "Hf(solid) + 4 HCl(g) → HfCl4* + 2 H2(g)", "rev-vdW-DF2": -8.25, "r²SCAN+rVV10": -8.73, "optB88-vdW": -8.55, "RPBE": -6.64, "range": "2.09 eV, 26% of their mean size (0.48 eV without RPBE)", "signs": "agree"}, "desorption": {"about": "Whole, by detailed balance with an ideal gas, assuming that every collision sticks with no barrier, on 15 sites a nm². It may react sooner. The adsorbate's atoms vibrate harmonically on a rigid slab, with imaginary modes and those under 50 cm⁻¹ raised to that, which understates the entropy of what is loosely bound.", "°C": [200, 300, 400], "rev-vdW-DF2_zero_point_change_on_adsorbing_eV": 0.03, "free_energy_of_adsorption_at_10_Pa_eV": {"rev-vdW-DF2": [-1.31, -1.04, -0.77], "r²SCAN+rVV10": [-1.49, -1.21, -0.94], "optB88-vdW": [-1.32, -1.05, -0.78], "RPBE": [0.29, 0.57, 0.84]}, "log10_rate_constant_per_s": {"rev-vdW-DF2": [-10.3, -5.5, -2.2], "r²SCAN+rVV10": [-12.2, -7.1, -3.5], "optB88-vdW": [-10.5, -5.6, -2.3], "RPBE": [6.8, 8.6, 9.8], "range": [19.0, 15.7, 13.3], "range_without_RPBE": [1.9, 1.6, 1.3]}}, "in_rev-vdW-DF2": {"bonded": "Hf to 3 Hf and 2 Si; Cl to 1 Hf (×3)", "bonds_to_the_slab_Å": {"Hf1–Si(s)": [2.66, 2.96], "Hf1–Hf(s)": [3.29, 3.44, 3.53], "Cl3–Hf(s)": [2.72], "Cl4–Hf(s)": [2.54], "Cl5–Hf(s)": [2.52]}, "own_bonds_Å": {"Hf1–Cl2": 2.36, "Hf1–Cl3": 2.49, "Hf1–Cl4": 2.53, "Hf1–Cl5": 2.54}, "bader_charge_e": -0.67, "bader_charges_e": {"Hf1": 1.93, "Cl2": -0.61, "Cl3": -0.67, "Cl4": -0.65, "Cl5": -0.66}, "work_function_eV": {"clean": 4.4, "with_it": 5.11}, "d_band_centre_of_the_bonded_atoms_when_clean_eV": 1.4, "largest_move_of_a_slab_atom_Å": 0.19, "wavenumbers_cm-1": "46 48 62 83 111 118 124 159 170 203 216 252 259 275 337", "poses_and_their_eV_above_it_on_the_structures_mesh": [["Hf to 3 Hf and 2 Si; Cl to 1 Hf (×3)", 0.0], ["Hf to 3 Hf and 1 Si; Cl to 1 Hf (×3)", 0.17], ["Hf to 3 Hf and 2 Si; Cl to 1 Hf (×3)", 0.21]], "structure_Å": "Hf1 0.00 0.00 1.76; Cl2 -1.59 -0.79 3.32; Cl3 2.14 1.24 2.00; Cl4 1.51 -1.98 2.23; Cl5 -0.91 2.34 2.20; Si(s) -0.24 0.09 -0.89; Hf(s) 2.18 1.25 -0.72; Hf(s) -0.86 2.62 -0.30; Hf(s) 1.56 -2.04 -0.31; Si(s) -1.23 -2.02 -0.02"}, "run_times": ["a search for a fragment's poses with the learned potential PET-MAD (53 atoms): 531 s on 16 vCPUs (AMD EPYC).", "relaxations with a learned potential, and not DFT (53 atoms): 28 s on one shared H100.", "rev-vdW-DF2 relaxation of a slab, 5 runs (48 to 53 atoms): 69 to 346 s each on 16 vCPUs (AMD EPYC, Intel Xeon).", "rev-vdW-DF2 single point on a slab, with a search for lower electronic states, 3 runs (48 to 53 atoms): 25 to 320 s each on 16 vCPUs (Intel Xeon).", "r²SCAN+rVV10 single point on a slab, with a search for lower electronic states, 2 runs (48 to 53 atoms): 90 to 216 s each on 16 vCPUs (AMD EPYC, Intel Xeon).", "optB88-vdW single point on a slab, with a search for lower electronic states, 2 runs (48 to 53 atoms): 43 to 50 s each on 16 vCPUs (AMD EPYC).", "RPBE single point on a slab, with a search for lower electronic states, 2 runs (48 to 53 atoms): 24 to 37 s each on 16 vCPUs (AMD EPYC).", "rev-vdW-DF2 force constants of an adsorbate by finite differences in the DFT code (53 atoms): 251 s on 16 vCPUs (AMD EPYC)."]}